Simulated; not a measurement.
{"formula": "InS", "space_group": "Pnnm", "property": "core-level shift in X-ray photoemission", "of": {"line": "In 3d", "reference": "indium, in space group 139"}, "method": {"name": "r²SCAN without spin–orbit coupling, with a core electron taken out of one atom in a supercell of 32 atoms, and the valence electrons relaxed (ΔSCF). Our own script subtracts the reference crystal's result", "program": "VASP 6.6.1, with our DFT code and pydefect 0.10.1 for a charged supercell's images", "known_error": "In our tests on 31 lines of mostly covalent crystals with a gap and no oxygen or halogen, it missed the measured shifts by 0.3 eV on average, usually too high, and by about 0.9 in diamond, AlN and ZnS, while in ionic oxides most shifts were about 1 eV too high."}, "notes": ["The hole leaves the supercell charged. The screening part includes a correction of +0.29 eV for its periodic images, with the electrons' permittivity of 6.8 to 9.5 that our DFT code gives in r²SCAN.", "Counted from the valence band's top, as the known error's measurements of such crystals are too, a shift tells as much of that top as of the atom's charge. Counted from the Fermi level, as most spectra are, the line would lie higher by up to that top's real distance from the conduction band. The top is r²SCAN's, whose error differs between kinds of state, so a small shift between two crystals with unlike tops may be the functional's.", "A positive shift is a higher binding energy than the reference's. The initial-state part is from the level's depth in the ground state, and the screening part is positive where the hole is screened less well than in the reference. Satellites, vibrations and surfaces are left out.", "The level's depth is from the crystal's own cell, and the screening part from two runs of the supercell with the same settings, with the hole and without. There the hole's atom is a species of its own, and the others may have softer PAW files.", "The reference was calculated at its measured structure.", "The remaining notes are on the crystal's structure and ground state.", "The gap in r²SCAN is typically 20 to 30% too narrow, by our tests."], "caution": "The crystal's structure or ground state is in some doubt; see the notes after the results.", "values": {"binding_energy_from_the_valence_band_top_eV": 443.79, "binding_energy_shift_eV": -0.11, "initial_state_part_eV": -0.9, "screening_part_eV": 0.79, "counted_from": "the valence band's top", "reference_counted_from": "the Fermi level"}, "structure": {"cell": {"a": 4.703, "b": 10.658, "c": 3.964}, "sites": [["In", "4g", 0.124, 0.1194, 0], ["S", "4g", 0.0417, 0.6552, 0]], "relaxed_in": "r²SCAN", "starting_structure": "a measured one from the Crystallography Open Database"}, "ground_state": {"method": "r²SCAN", "program": "our DFT code", "energy_above_hull_meV_per_atom": 0, "magnetic_order": "none"}, "notes_on_the_results": {"notes": ["The remaining notes are on the crystal's structure and ground state.", "Its volume ends 7% larger than in the measured structure from which it began, which is beyond the usual error."]}, "run_times": {"this_property": ["Our DFT code, r²SCAN DFPT permittivity and Born charges with their ground state (8 atoms, 100 k-points, further k-points of its own for the field's response): 18 s on 16 vCPUs (AMD EPYC).", "pydefect, image-charge correction: 2 s on 4 vCPUs (Intel Xeon).", "Its runs, timed or not, include those on its reference."]}}